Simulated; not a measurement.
{"formula": "Ta2GaC", "space_group": "P6_3/mmc", "property": "Bader charges", "method": {"name": "r²SCAN, with Bader's analysis of the density", "program": "our DFT code", "known_error": "In our tests on over 100 crystals, our DFT code's and VASP's mean charges of an element differed by 0.01 e in the median, and by about 0.3 e at most, in perchlorates, where our DFT code's match a calculation with all the electrons."}, "notes": ["A Bader charge is not an oxidation state: in a salt it's usually smaller, and in an alloy it also counts how the atoms share the space.", "Our own script averages the atoms' charges, and gives any maximum of the density on a bond between two like atoms of a non-metal or metalloid to those atoms.", "Electrons between the atoms, as in an electride, count as an atom's unless the density has a maximum there.", "The values leave out spin–orbit coupling."], "structure": {"cell": {"a": 3.105, "c": 13.572}, "sites": [["Ta", "4f", "1/3", "2/3", 0.5909], ["Ga", "2c", "1/3", "2/3", 0.25], ["C", "2a", 0, 0, 0]], "relaxed_in": "r²SCAN", "starting_structure": "a calculated one from the Materials Project"}, "values": {"mean_charges_e": {"Ta": 1.34, "Ga": -0.67, "C": -2.01}, "mean_basin_volumes_Å3": {"Ta": 13.7, "Ga": 18.3, "C": 10.9}}, "ground_state": {"method": "r²SCAN", "program": "our DFT code", "energy_above_hull_meV_per_atom": 0, "magnetic_order": "none"}, "run_times": {"this_property": ["Our DFT code, r²SCAN single point with Bader charges (8 atoms, 1,024 k-points): 16 s on 4 vCPUs (AMD EPYC)."]}}